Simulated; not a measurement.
{"formula": "KZn2(BO3)Br2", "space_group": "R32", "property": "Seebeck coefficient against doping and temperature", "of": {"carriers": "electrons"}, "method": {"name": "Boltzmann equation at a constant relaxation time, on r²SCAN's bands with spin–orbit coupling", "program": "The DFT code and BoltzTraP2 26.3.1", "known_error": "In our only tests with gaps over 1 eV in r²SCAN, on three oxides and TiCoSb, whose gaps reach 2.2 eV, it fell short of all 14 measured coefficients, typically by a third. Our checks add no k-points between the lines that a note describes, so a value can occasionally be off by several times what they show, above all where many bands cross near an edge, as in a supercell."}, "notes": ["Each mass is that of one parabolic band with as many electrons and the same conductivity or Seebeck coefficient.", "The values without an axis are for grains of all orientations side by side.", "While one sign of carrier conducts, the coefficient depends on how the relaxation time changes with energy, and not on its length. The second set of values has scattering in proportion to the density of states, which in doped crystals missed measurements by more, nearly always falling short, and sometimes had the wrong sign.", "The highest power factor is sought among the dopings of 10¹⁷ to 10²¹ per cm³ that give the coefficient the carriers' own sign, and leave the Fermi level within 0.5 eV of the gap.", "Doping only moves the Fermi level in the static crystal's bands, which is crude at 10²¹ per cm³. Phonon drag and polarons are left out, and whether the crystal can be so doped or so heated isn't calculated.", "The remaining notes are on the crystal's structure and ground state.", "The gap in r²SCAN is typically 20 to 30% too narrow, by our tests."], "caution": "Some of these results are doubtful; see the notes after them.", "values": {"net_doping_per_cm3": [1e+18, 1e+19, 1e+20, 1e+21], "seebeck_coefficient_microvolt_per_K": {"300 K": [-389, -200, -62, null], "600 K": [-480, -284, -114, null], "900 K": [-533, -336, -154, null]}, "seebeck_coefficient_with_scattering_by_density_of_states_microvolt_per_K": {"300 K": [-344, -159, -38, null], "600 K": [-432, -238, -77, null], "900 K": [-482, -286, -110, null]}, "seebeck_coefficient_by_axis_microvolt_per_K": {"a": {"300 K": [-389, -200, -62, null], "600 K": [-480, -285, -115, null], "900 K": [-534, -338, -156, null]}, "c": {"300 K": [-389, -200, -62, null], "600 K": [-479, -284, -113, null], "900 K": [-531, -334, -151, null]}}, "conductivity_over_relaxation_time_1e18_per_ohm_m_s": {"300 K": [0.062, 0.62, 5.8, null], "600 K": [0.06, 0.6, 5.7, null], "900 K": [0.058, 0.58, 5.5, null]}, "conductivity_over_relaxation_time_by_axis_1e18_per_ohm_m_s": {"a": {"300 K": [0.06, 0.6, 5.7, null], "600 K": [0.059, 0.58, 5.6, null], "900 K": [0.057, 0.56, 5.4, null]}, "c": {"300 K": [0.065, 0.65, 6.1, null], "600 K": [0.063, 0.63, 6.0, null], "900 K": [0.06, 0.6, 5.8, null]}}, "fermi_level_above_the_conduction_band_bottom_eV": {"300 K": [-0.05, 0.02, 0.17, null], "600 K": [-0.16, -0.03, 0.15, null], "900 K": [-0.29, -0.1, 0.13, null]}, "conductivity_mass_in_electron_masses": {"300 K": [0.45, 0.46, 0.48, null], "600 K": [0.47, 0.47, 0.49, null], "900 K": [0.49, 0.49, 0.51, null]}, "seebeck_mass_in_electron_masses": {"300 K": [0.44, 0.45, 0.45, null], "600 K": [0.45, 0.45, 0.46, null], "900 K": [0.45, 0.45, 0.46, null]}, "highest_power_factor_over_relaxation_time_1e10_W_per_m_K2_s": {"300 K": 2.8, "600 K": 7.6, "900 K": 13}, "doping_at_that_power_factor_per_cm3": {"300 K": 3e+19, "600 K": 7e+19, "900 K": 1e+20}, "seebeck_coefficient_at_that_power_factor_microvolt_per_K": {"300 K": -129, "600 K": -136, "900 K": -141}, "gap_of_these_bands_eV": 4.3}, "structure": {"cell": {"a": 4.967, "c": 28.367}, "sites": [["K", "3a", 0, 0, 0], ["Zn", "6c", 0, 0, 0.1917], ["B", "3b", 0, 0, 0.5], ["O", "9e", 0.7234, 0, 0.5], ["Br", "6c", 0, 0, 0.2763]], "relaxed_in": "r²SCAN", "starting_structure": "a calculated one from the Open Quantum Materials Database"}, "ground_state": {"method": "r²SCAN", "program": "dft", "energy_above_hull_meV_per_atom": 0, "magnetic_order": "none"}, "notes_on_the_results": {"notes": ["The bands have a gap of 4.30 eV, against a gap of 4.30 eV without spin–orbit coupling.", "Within 0.3 eV of their bottom, the conduction bands have minima at Γ (one valley).", "The sums count the calculated bands' states within 1.2 eV of the band edges, with BoltzTraP2's limit on the Fermi function's argument (fd._FD_XMAX) set to 60. For the second set, our script finds the mean squared velocity at each energy in bins of 0.005 meV, on up to eight randomly shifted k-meshes.", "BoltzTraP2 interpolated the bands from 426 k-points that symmetry leaves distinct, and misses further points near the edges by about 1 meV. The crystal's lattice planes lie up to 9.5 Å apart, so each k-point near a band edge was put on a line of 16 across the zone, at right angles to those planes. As a check, the sums were repeated with lines of half as many, and with a Fourier series that is smoother from one line to the next, each time with other random shifts. That changes the given tables of Seebeck coefficients and conductivities by 1% or less, with a coefficient's size taken as at least 86 μV/K and at most 500.", "A null Seebeck coefficient at one doping is where the Fermi level would lie over 0.5 eV beyond the gap, which wasn't calculated."]}, "run_times": {"this_property": ["r²SCAN+SOC single point with band energies, 3 runs (9 atoms, 49 k-points): from 10 s (bands at 32 k-points) to 12 s (bands at 12 k-points) on 16 vCPUs, summing to 33 s.", "r²SCAN+SOC single point with band energies, 2 runs (9 atoms, 49 k-points): 2.4 min (bands at 180 k-points) and 4.2 min (bands at 179 k-points) on 4 vCPUs (Intel Xeon).", "BoltzTraP2, band interpolation and Boltzmann transport, 3 runs (9 atoms, 20 bands): from 24 s to 57 s (both of those: 426 irreducible k-points) on 4 vCPUs (AMD EPYC), summing to 1.8 min.", "BoltzTraP2, band interpolation and search for valleys (9 atoms, 20 bands, 73 irreducible k-points): 3 s on 4 vCPUs (AMD EPYC).", "Together these used 43 vCPU-minutes."]}}